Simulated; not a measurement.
{"formula": "ZnAlPSe", "space_group": "R3m", "property": "Seebeck coefficient against doping and temperature", "of": {"carriers": "electrons"}, "method": {"name": "Boltzmann equation at a constant relaxation time, on r²SCAN's bands with spin–orbit coupling", "program": "The DFT code and BoltzTraP2 26.3.1"}, "notes": ["BoltzTraP2 interpolated the bands from 343 k-points that symmetry leaves distinct, and misses further points near the edges by about 1 meV.", "Each mass is that of one parabolic band with as many electrons and the same conductivity or Seebeck coefficient.", "The values without an axis are for grains of all orientations side by side.", "While one sign of carrier conducts, the coefficient depends on how the relaxation time changes with energy, and not on its length. The second set of values has scattering in proportion to the density of states, which in doped crystals missed measurements by more, nearly always falling short, and sometimes had the wrong sign.", "Doping only moves the Fermi level in the static crystal's bands, which is crude at 10²¹ per cm³. Phonon drag and polarons are left out, and whether the crystal can be so doped or so heated isn't calculated.", "The remaining notes are on the crystal's structure and ground state.", "The gap in r²SCAN is typically 20 to 30% too narrow, by our tests."], "caution": "Some of these results are doubtful; see the notes after them.", "structure": {"cell": {"a": 3.924, "c": 19.337}, "sites": [["Zn", "3a", 0, 0, 0], ["Al", "3a", 0, 0, 0.4908], ["P", "3a", 0, 0, 0.1207], ["Se", "3a", 0, 0, 0.617]], "relaxed_in": "r²SCAN", "starting_structure": "a calculated one, made by putting other elements into a structure from the Materials Project or the Crystallography Open Database and relaxing it with the learned potential PET-OMat"}, "values": {"net_doping_per_cm3": [1e+18, 1e+19, 1e+20, 1e+21], "seebeck_coefficient_microvolt_per_K": {"300 K": [-472, -278, -111, -35], "600 K": [-569, -372, -188, -71], "900 K": [-632, -435, -245, -106]}, "seebeck_coefficient_with_scattering_by_density_of_states_microvolt_per_K": {"300 K": [-419, -228, -73, -14], "600 K": [-511, -314, -134, -29], "900 K": [-565, -368, -180, -47]}, "seebeck_coefficient_by_axis_microvolt_per_K": {"a": {"300 K": [-473, -278, -111, -36], "600 K": [-570, -374, -189, -73], "900 K": [-635, -437, -248, -110]}, "c": {"300 K": [-472, -277, -110, -32], "600 K": [-567, -370, -185, -65], "900 K": [-627, -430, -240, -97]}}, "conductivity_over_relaxation_time_1e18_per_ohm_m_s": {"300 K": [0.074, 0.74, 7.1, 60], "600 K": [0.07, 0.7, 6.8, 60], "900 K": [0.067, 0.66, 6.5, 59]}, "conductivity_over_relaxation_time_by_axis_1e18_per_ohm_m_s": {"a": {"300 K": [0.075, 0.75, 7.2, 63], "600 K": [0.071, 0.71, 7.0, 63], "900 K": [0.069, 0.69, 6.7, 63]}, "c": {"300 K": [0.072, 0.71, 6.8, 54], "600 K": [0.067, 0.66, 6.4, 53], "900 K": [0.062, 0.62, 6.1, 52]}}, "fermi_level_above_the_conduction_band_bottom_eV": {"300 K": [-0.08, -0.01, 0.08, 0.35], "600 K": [-0.21, -0.09, 0.05, 0.34], "900 K": [-0.37, -0.19, 0.01, 0.32]}, "conductivity_mass_in_electron_masses": {"300 K": [0.38, 0.38, 0.4, 0.47], "600 K": [0.4, 0.4, 0.42, 0.47], "900 K": [0.42, 0.42, 0.43, 0.48]}, "seebeck_mass_in_electron_masses": {"300 K": [0.85, 0.85, 0.88, 1.2], "600 K": [0.9, 0.9, 0.93, 1.2], "900 K": [0.98, 0.98, 1.0, 1.3]}, "highest_power_factor_over_relaxation_time_1e10_W_per_m_K2_s": {"300 K": 8.7, "600 K": 30, "900 K": 66}, "doping_at_that_power_factor_per_cm3": {"300 K": 7e+19, "600 K": 1e+21, "900 K": 1e+21}, "seebeck_coefficient_at_that_power_factor_microvolt_per_K": {"300 K": -129, "600 K": -71, "900 K": -106}, "with_a_coefficient_of_at_least_100_microvolt_per_K": {"highest_power_factor_over_relaxation_time_1e10_W_per_m_K2_s": {"600 K": 28}, "doping_at_that_power_factor_per_cm3": {"600 K": 4e+20}, "seebeck_coefficient_at_that_power_factor_microvolt_per_K": {"600 K": -102}}, "gap_of_these_bands_eV": 2.41}, "ground_state": {"method": "r²SCAN", "program": "dft", "energy_above_hull_meV_per_atom": 9, "magnetic_order": "none"}, "notes_on_the_results": {"notes": ["The bands have a gap of 2.41 eV, against a gap of 2.49 eV without spin–orbit coupling.", "Within 0.3 eV of their bottom, the conduction bands have minima at the zone-boundary point k = (0, 0.5, 1) (3 valleys) and at Γ (one valley, 0.15 eV higher). Here k is in the reciprocal axes of the conventional cell. Valleys with a barrier of under 15 meV between them count as one.", "The highest power factor is sought among the dopings of 10¹⁷ to 10²¹ per cm³ that give the coefficient the carriers' own sign, and leave the Fermi level within 0.5 eV of the gap. At 600 and 900 K it is still rising at one of those limits. At 600 K its coefficient is under 100 μV/K in size, so the carriers' own conduction of heat would leave a poor thermoelectric."], "on_the_method": {"known_error": "In our only tests with gaps over 1 eV in r²SCAN, on three oxides and TiCoSb, whose gaps reach 2.2 eV, it fell short of all 14 measured coefficients, typically by a third."}}, "run_times": {"this_property": ["r²SCAN+SOC single point with band energies (4 atoms, 108 k-points, bands at 58 k-points): 16 s on 4 vCPUs (AMD EPYC).", "r²SCAN+SOC single point with band energies, 2 runs (4 atoms, 108 k-points): 15 s (bands at 167 k-points) and 15 s (bands at 154 k-points) on 16 vCPUs (AMD EPYC).", "BoltzTraP2, band interpolation and Boltzmann transport (4 atoms, 16 bands, 343 irreducible k-points): 10 s on 4 vCPUs (AMD EPYC).", "BoltzTraP2, band interpolation and search for valleys (4 atoms, 16 bands, 343 irreducible k-points): 6 s on 4 vCPUs (AMD EPYC).", "Together these used 10 vCPU-minutes."]}}